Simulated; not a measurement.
{"formula": "Sr2Ca(BO3)2", "space_group": "C2/m", "property": "refractive index and optical absorption", "method": {"name": "r²SCAN by independent particles, moved to HSE06's gap, without excitons, local fields, phonons or spin–orbit coupling", "program": "dft", "known_error": "In our tests on 54 crystals with direct gaps over 1.2 eV, it missed the refractive index measured below the gap by 3% on average, while Abbe numbers were about a quarter too high, and absorption near the edge was often only half the measured."}, "notes": ["The remaining notes are on the crystal's structure and ground state.", "The gap in r²SCAN is typically 20 to 30% too narrow, by our tests."], "values": {"refractive_index_at_long_wavelengths": 1.71, "electronic_permittivity": 2.94, "refractive_index_at_589_nm": 1.73, "refractive_index_at_589_nm_by_polarisation": {"at 9° from c": 1.69, "along b": 1.74, "nearly perpendicular to the bc plane": 1.76}, "birefringence_at_long_wavelengths": 0.066, "birefringence_at_589_nm": 0.069, "abbe_number": 62, "onset_of_direct_absorption_at_1_per_μm_eV": 6.86, "onset_above_band_gap_eV": 1.17, "onset_of_direct_absorption_at_10_per_μm_eV": 7.44, "direct_absorption_at_589_nm_per_μm": 0, "efficiency_of_an_ideal_solar_cell_0.5_μm_thick_by_direct_absorption_percent": 0.0}, "structure": {"cell": {"a": 9.281, "b": 5.287, "c": 6.437, "beta": 119.08}, "sites": [["Sr", "4i", 0.2048, 0, 0.6831], ["Ca", "2a", 0, 0, 0], ["B", "4i", 0.4513, 0, 0.2524], ["O", "4i", 0.2827, 0, 0.1508], ["O", "8j", 0.0387, 0.2752, 0.2984]], "relaxed_in": "r²SCAN", "starting_structure": "a calculated one, made by putting other elements into a structure from the Materials Project or the Crystallography Open Database and relaxing it with the learned potential PET-OMat"}, "ground_state": {"method": "r²SCAN", "program": "dft", "energy_above_hull_meV_per_atom": 4, "magnetic_order": "none"}, "notes_on_the_results": {"notes": ["Every transition is moved up by 1.10 eV, which makes the least direct gap 5.69 eV, as in HSE06. That is also its band gap, to within 0.02 eV.", "The transition across r²SCAN's least direct gap, at Γ, is weak: its Kane energy 2|p|²/m is 0.04 eV, as a mean over polarisations. The first transition at that point whose mean Kane energy is 1 eV or more lies 1.88 eV higher.", "Direct absorption that is under 1 per μm, but can still matter in a thick piece, begins at the least direct gap of 5.69 eV.", "Some polarisation reaches 1 per μm at 6.42 eV, and at 7.01 eV all of them do, a spread of 0.59 eV. The first polarisation lies along b and the last nearly perpendicular to the ab plane, 90° apart.", "Up to 13 eV, the mean ε₂, smoothed, has a peak of 4.5 at 10.1 eV.", "The onsets share the error of HSE06's gap. In our tests on crystals other than halides to which it gave 4 to 6 eV, HSE06 missed 14 measured band gaps by 0.4 eV on average, nearly always too narrow, and 28 edges of absorption by as much, either way."]}, "run_times": {"this_property": ["HSE06 single point with band energies (11 atoms, 36 k-points, bands at 3 k-points): 12 s on 16 vCPUs (AMD EPYC).", "r²SCAN single point with independent-particle optics, 2 runs (11 atoms, 120 k-points): 13 s (1 k-point for the optics, 36 empty bands) and 2.8 min (47 empty bands) on 4 vCPUs (AMD EPYC).", "Together these used 15 vCPU-minutes."]}}